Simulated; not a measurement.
{"formula": "C8H8BrN3O2S", "space_group": "P-1", "property": "electric field gradients and quadrupole couplings", "method": {"name": "r²SCAN+rVV10", "program": "dft", "known_error": "In our tests on 74 crystals, 83 quadrupole couplings of various elements lay typically 10% from the measured ones, and within 25% four times in five, though small ones can be far off."}, "notes": ["The gradients are for atoms at rest. Vzz is the tensor's principal value of largest size. A coupling is the size of eQVzz/h, for the isotope's tabulated quadrupole moment Q (Stone, IAEA, INDC(NDS)-0833, 2021). A site's number counts its element's sites in the structure's order.", "Our tests had no ²H, and no ¹⁴N in a molecule. Where water or a CH₃, NH₃ or NH₄ group turns, a measured coupling is an average, and can be far smaller.", "The remaining notes are on the crystal's structure and ground state.", "In a crystal of molecules, the gap in r²SCAN+rVV10 was typically 35 to 45% narrower than by G₀W₀ in our tests."], "caution": "Some of these results are doubtful; see the notes after them.", "values": {"sites": {"C1": {"Vzz_1e21_V_per_m2": -1.18, "asymmetry": 0.86}, "C2": {"Vzz_1e21_V_per_m2": 3.4, "asymmetry": 0.58}, "C3": {"Vzz_1e21_V_per_m2": 3.1, "asymmetry": 0.15}, "C4": {"Vzz_1e21_V_per_m2": 1.88, "asymmetry": 0.27}, "C5": {"Vzz_1e21_V_per_m2": -3.39, "asymmetry": 0.1}, "C6": {"Vzz_1e21_V_per_m2": 3.11, "asymmetry": 0.24}, "C7": {"Vzz_1e21_V_per_m2": -3.08, "asymmetry": 0.86}, "C8": {"Vzz_1e21_V_per_m2": 2.97, "asymmetry": 0.4}, "H1": {"Vzz_1e21_V_per_m2": 3.01, "asymmetry": 0.24, "isotope": "2H", "quadrupole_coupling_size_MHz": 0.208, "highest_NQR_line_MHz": 0.169}, "H2": {"Vzz_1e21_V_per_m2": 2.87, "asymmetry": 0.06, "isotope": "2H", "quadrupole_coupling_size_MHz": 0.198, "highest_NQR_line_MHz": 0.152}, "H3": {"Vzz_1e21_V_per_m2": 2.83, "asymmetry": 0.08, "isotope": "2H", "quadrupole_coupling_size_MHz": 0.196, "highest_NQR_line_MHz": 0.151}, "H4": {"Vzz_1e21_V_per_m2": 2.8, "asymmetry": 0.05, "isotope": "2H", "quadrupole_coupling_size_MHz": 0.193, "highest_NQR_line_MHz": 0.147}, "H5": {"Vzz_1e21_V_per_m2": 3.19, "asymmetry": 0.21, "isotope": "2H", "quadrupole_coupling_size_MHz": 0.22, "highest_NQR_line_MHz": 0.177}, "H6": {"Vzz_1e21_V_per_m2": 3.65, "asymmetry": 0.16, "isotope": "2H", "quadrupole_coupling_size_MHz": 0.252, "highest_NQR_line_MHz": 0.199}, "H7": {"Vzz_1e21_V_per_m2": 3.1, "asymmetry": 0.16, "isotope": "2H", "quadrupole_coupling_size_MHz": 0.214, "highest_NQR_line_MHz": 0.169}, "H8": {"Vzz_1e21_V_per_m2": 2.89, "asymmetry": 0.17, "isotope": "2H", "quadrupole_coupling_size_MHz": 0.2, "highest_NQR_line_MHz": 0.158}, "O1": {"Vzz_1e21_V_per_m2": -14.2, "asymmetry": 0.36, "isotope": "17O", "quadrupole_coupling_size_MHz": 8.8, "highest_NQR_line_MHz": 2.58}, "O2": {"Vzz_1e21_V_per_m2": 15.0, "asymmetry": 0.75, "isotope": "17O", "quadrupole_coupling_size_MHz": 9.32, "highest_NQR_line_MHz": 2.57}, "N1": {"Vzz_1e21_V_per_m2": -11.3, "asymmetry": 0.63, "isotope": "14N", "quadrupole_coupling_size_MHz": 5.59, "highest_NQR_line_MHz": 5.07}, "N2": {"Vzz_1e21_V_per_m2": -11.0, "asymmetry": 0.76, "isotope": "14N", "quadrupole_coupling_size_MHz": 5.42, "highest_NQR_line_MHz": 5.1}, "N3": {"Vzz_1e21_V_per_m2": -6.68, "asymmetry": 0.45, "isotope": "14N", "quadrupole_coupling_size_MHz": 3.3, "highest_NQR_line_MHz": 2.85}, "S": {"Vzz_1e21_V_per_m2": 22.1, "asymmetry": 0.37, "isotope": "33S", "quadrupole_coupling_size_MHz": 37.1, "highest_NQR_line_MHz": 18.9}, "Br": {"Vzz_1e21_V_per_m2": 75.2, "asymmetry": 0.07, "Vzz_axis": "towards a neighbouring C", "isotope": "79Br", "quadrupole_coupling_size_MHz": 561, "highest_NQR_line_MHz": 281}}}, "structure": {"cell": {"a": 4.331, "b": 8.576, "c": 14.301, "alpha": 100.82, "beta": 91.37, "gamma": 103.8}, "sites": [["C", "2i", 0.0112, 0.0121, 0.2118], ["C", "2i", 0.0079, 0.8214, 0.7406], ["C", "2i", 0.011, 0.3061, 0.8867], ["C", "2i", 0.1629, 0.755, 0.2005], ["C", "2i", 0.1795, 0.9139, 0.2499], ["C", "2i", 0.1606, 0.0505, 0.8768], ["C", "2i", 0.1682, 0.2067, 0.9253], ["C", "2i", 0.3825, 0.5369, 0.3854], ["H", "2i", 0.0087, 0.3944, 0.4423], ["H", "2i", 0.0189, 0.4291, 0.9242], ["H", "2i", 0.2975, 0.6807, 0.2291], ["H", "2i", 0.2876, 0.9733, 0.9054], ["H", "2i", 0.3162, 0.184, 0.3707], ["H", "2i", 0.2189, 0.3663, 0.6721], ["H", "2i", 0.3924, 0.8855, 0.3645], ["H", "2i", 0.353, 0.5771, 0.7112], ["O", "2i", 0.1898, 0.7497, 0.7717], ["O", "2i", 0.3602, 0.9749, 0.3333], ["N", "2i", 0.1686, 0.3978, 0.3906], ["N", "2i", 0.1913, 0.2494, 0.3394], ["N", "2i", 0.3961, 0.4687, 0.6769], ["S", "2i", 0.3506, 0.7154, 0.4564], ["Br", "2i", 0.3986, 0.2845, 0.0463]], "relaxed_in": "r²SCAN+rVV10", "starting_structure": "a measured one from the Crystallography Open Database"}, "ground_state": {"method": "r²SCAN+rVV10", "program": "dft", "energy_above_hull_meV_per_atom": 258, "magnetic_order": "none"}, "notes_on_the_results": {"notes": ["By Löwdin's projections, Br's p orbital along the axis of Vzz holds 1.19 electrons, and the two across it 1.94 each on average. These counts move charge from anions to cations, so they compare only between sites with like neighbours, and to about 0.03 electron. In our tests such counts followed large changes of a gradient, but not always those of about 10%.", "Where the asymmetry is near 1, Vzz's sign and axis say little.", "The remaining notes are on the crystal's structure and ground state.", "Its volume ends 5% smaller than in the measured structure from which it began. The calculation leaves out thermal and zero-point expansion."]}, "run_times": {"this_property": ["r²SCAN+rVV10 single point with electric field gradients (46 atoms, 96 k-points): 33 s on 16 vCPUs (Intel Xeon).", "r²SCAN+rVV10 single point (46 atoms, 96 k-points): 33 s on 16 vCPUs (AMD EPYC).", "Together these used 18 vCPU-minutes."]}}